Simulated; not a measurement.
{"property": "formation energy and charge levels of a defect in a 2D semiconductor or insulator", "host": "monolayer WSe₂ (2H)", "formula": "WSe2", "defect": "Br on a site of Se beside a vacancy on a site of Se in the same plane of atoms", "symbol": "Br_Se–v_Se", "series": ["Atoms on a site of Se, beside a vacancy on a site of Se in the same plane of atoms, in monolayer WSe₂, with what is put in changing", "Monolayers with Br on the site of an anion beside a vacancy on the site of an anion in the same plane of atoms, with the host changing"], "method": "Plane-wave PAW DFT in our DFT code, on a free-standing monolayer that repeats only in its plane, with no symmetry and no vibrations. r²SCAN+rVV10 made 64 rough relaxations in a cell of 48 sites at one k-point, from different sites, remade bonds, random moves and net spins, and from the lowest neutral shapes among 120 relaxations in a learned potential. The search had no starts from the learned potential PET-MAD. In 3,051 other cases its starts gave a neutral form over 0.1 eV (4% of a typical gap) below the other first starts' in 1.0%, and such a form of another defect in 2.4%. That test covered only neutral states. r²SCAN+rVV10 relaxed the lowest few at each charge in the main cell of 108 sites at Γ, and HSE06, which has no dispersion here, relaxed the lowest few of those, and each charge's shape at the next. r²SCAN+rVV10 also tried HSE06's lowest. rev-vdW-DF2 relaxed only r²SCAN+rVV10's lowest, or failing that HSE06's. Each of these three functionals has its own lattice, which is held. Forces were brought under 0.025 eV/Å. The charges from −2 to +2 were tried. The screened hybrid is a single point on HSE06's structure. It is r²SCAN with a share of exact exchange that follows the sheet's calculated screening, from 6% at short range to 100% at long range. Spin–orbit coupling is only in the values that name it, which are single points with any moment along the normal. Each listed charge's lowest state in the main cell was tested by our DFT code's search for lower electronic states. A charged cell is corrected to a lone defect by our own form of the dielectric-slab correction (after Komsa and others, Phys. Rev. X 4, 031044), with r²SCAN+rVV10's static polarisabilities and the far atoms' potentials.", "lab_check_and_known_error": "This kind missed its lab check for levels, sites and ionisation energies, and passed it for the type of doping. The levels were measured by tunnelling in Mo and W dichalcogenides on substrates, while these sheets are free, and are themselves uncertain by 0.1 to 0.35 eV. With spin–orbit shifts added, HSE06's one-electron levels missed 21 measured depths by 0.30 eV on average (14% of the gap, against a mark of 10%), mostly by being shallower, and ordered 87% of clearly different pairs rightly. Its charge transition levels missed 12 by 0.29 eV (15%), the screened hybrid's by 0.27 (14%), and both ordered only 55% rightly. HSE06 had the measured type of doping in 24 of 26 cases, and the site, shape or spin in 10 of 14, some of them measured on thicker crystals, and two hosts' ionisation energies missed by 3% on average. Before doubtful measurements were set aside those were 25 of 29, 10 of 15 and, for three hosts, 6%. No formation energy was checked against a measurement. In r²SCAN+rVV10, and mostly in Mo and W dichalcogenides, a cell about twice as large moved formation energies and levels by 0.02 eV on average (under 1% of the mean energy or gap), though a shallow carrier's can move by 0.2. In that functional VASP repeated 49 formation energies to 0.02 eV on average (0.7% of their mean size), and 99 levels to under 0.01 eV (0.3% of the gap). In 59 cases from across this kind, a search with three times the starts found an HSE06 state that was over 0.1 eV lower (4% of a typical gap) at 10 of 195 charges, by up to 0.85 eV, though at none in a Mo or W dichalcogenide.", "definitions": "A defect counts as named while its guests stay near their sites and no other atom leaves its own by most of a bond. Other defects of the same atoms, such as swaps, weren't searched in full. Charge transition levels are thermodynamic, between the lowest shapes and spins found at each charge, and include the weakly screened energy of charging a sheet in vacuum. Of the band gaps, only the screened hybrid's and G₀W₀'s have that energy too, so a level just beyond another method's edge (a negative depth) can be inside a free sheet's gap. The screened hybrid's depths can be a few tenths of an eV too large, as its gap is mostly wider than G₀W₀'s and lacks spin–orbit coupling. A substrate or a dielectric would narrow the gap, and make donors and acceptors shallower. A carrier spreads over the cell if its mean weight on the outer half of the atoms is over 60% of that on all. A charge that is only such a carrier isn't counted, and a method that doesn't hold a charge has no value for its levels. A defect that is positive at mid-gap acts as a donor, and one that is negative as an acceptor, while a neutral one may still be a deep trap. There two charges are given where a level lies within 0.1 eV, and a neutral defect's spread carrier counts as given up. The screening length is 2π times the in-plane polarisability. One-electron levels are Kohn–Sham eigenvalues above that method's valence band, aligned by the far atoms with no charge correction. They're among the ten bands on either side of the last filled one, less those that spread over the cell. Without spin or spin–orbit coupling each holds two electrons. HSE06's solid reservoirs have r²SCAN+rVV10's cells, which are scaled to its own minimum unless they hold layers, chains or molecules. In a limit that is rich in one of the host's elements, the monolayer sets the other's, and no further compound is considered. A method in which the monolayer is unstable against its elements has no such limits. Heights count from the bent sheet, and nearest atoms are in Å from the defect's middle, with z along the normal. Moments are Hirshfeld's. A small v is a vacancy.", "notes": ["At the charge +2, r²SCAN+rVV10 didn't hold a further hole at the defect.", "In r²SCAN+rVV10 the level to the charge -2 lies well inside the conduction band, and isn't listed."], "host_values": {"lattice_constants_Å": {"HSE06": [3.287], "r²SCAN+rVV10": [3.299], "rev-vdW-DF2": [3.304]}, "bonds_in_HSE06_Å": {"W–Se": [2.52]}, "band_gap_eV": {"HSE06": 2.08, "screened hybrid": 2.58, "r²SCAN+rVV10": 1.7, "rev-vdW-DF2": 1.6, "r²SCAN+rVV10 with spin–orbit coupling": 1.41, "G₀W₀ from r²SCAN, on HSE06's structure": 2.35}, "valence_band_from_the_vacuum_eV": {"HSE06": -5.47, "screened hybrid": -5.77, "r²SCAN+rVV10": -5.34, "rev-vdW-DF2": -5.31, "r²SCAN+rVV10 with spin–orbit coupling": -5.09}, "static_screening_length_in_r²SCAN+rVV10_Å": 44.1, "formation_energy_eV_per_formula_unit": {"HSE06": -1.94, "r²SCAN+rVV10": -1.62, "rev-vdW-DF2": -1.48}}, "formation_energy_when_neutral_eV": {"from solid Br (Cmce) and solid Se (P3_121)": {"HSE06": 4.28, "r²SCAN+rVV10": 4.19, "rev-vdW-DF2": 3.98}, "on the two limits": "They are lower bounds, since a guest's own compounds with the host's elements may form first, which can raise them by several eV.", "W-rich, with Br from solid Br (Cmce)": {"HSE06": 2.34, "r²SCAN+rVV10": 2.57, "rev-vdW-DF2": 2.5}, "Se-rich, with Br from solid Br (Cmce)": {"HSE06": 4.28, "r²SCAN+rVV10": 4.19, "rev-vdW-DF2": 3.98}}, "energy_to_part_it_into_its_two_neutral_defects_eV": {"HSE06": 0.56, "r²SCAN+rVV10": 0.55, "rev-vdW-DF2": 0.5}, "charge_with_the_Fermi_level_at_mid_gap": {"HSE06": "0", "screened hybrid": "0", "r²SCAN+rVV10": "0", "rev-vdW-DF2": "0"}, "charges_stable_within_the_gap": {"HSE06": [1, 0, -1], "screened hybrid": [1, 0, -1]}, "charge_transition_levels": [{"transition": "(+1/0)", "from_the_vacuum_eV": {"HSE06": -4.69, "screened hybrid": -4.73, "r²SCAN+rVV10": -4.73, "rev-vdW-DF2": -4.74, "r²SCAN+rVV10 with spin–orbit coupling": -4.72}, "above_the_valence_band_eV": {"HSE06": 0.78, "screened hybrid": 1.04, "r²SCAN+rVV10": 0.61, "rev-vdW-DF2": 0.58, "r²SCAN+rVV10 with spin–orbit coupling": 0.37}, "below_the_conduction_band_eV": {"HSE06": 1.29, "screened hybrid": 1.54, "r²SCAN+rVV10": 1.09, "rev-vdW-DF2": 1.02, "r²SCAN+rVV10 with spin–orbit coupling": 1.04}}, {"transition": "(0/-1)", "from_the_vacuum_eV": {"HSE06": -3.74, "screened hybrid": -3.78, "r²SCAN+rVV10": -3.82, "rev-vdW-DF2": -3.92, "r²SCAN+rVV10 with spin–orbit coupling": -3.82}, "above_the_valence_band_eV": {"HSE06": 1.74, "screened hybrid": 1.99, "r²SCAN+rVV10": 1.53, "rev-vdW-DF2": 1.4, "r²SCAN+rVV10 with spin–orbit coupling": 1.27}, "below_the_conduction_band_eV": {"HSE06": 0.34, "screened hybrid": 0.59, "r²SCAN+rVV10": 0.17, "rev-vdW-DF2": 0.2, "r²SCAN+rVV10 with spin–orbit coupling": 0.14}}], "agreement_of_the_methods": "HSE06, r²SCAN+rVV10 and rev-vdW-DF2 agree on the sign of the formation energy from the elements, and span 0.30 eV, or 7% of the largest. HSE06, screened hybrid, r²SCAN+rVV10 and rev-vdW-DF2 agree on its charge at mid-gap. From the vacuum, the 4 functionals' (+1/0) levels span 0.05 eV, or 2% of HSE06's gap. From the vacuum, the 4 functionals' (0/-1) levels span 0.18 eV, or 9% of HSE06's gap.", "states": [{"charge": 1, "method": "HSE06", "net_spin_μB": 0, "structure": "One Br lies 0.12 Å sideways from a site of Se, with 3 W at 2.56 and 2.60 (×2) Å. A site of Se is empty, and around it W–W is 3.04 (×2) and 3.07 Å, against 3.29 Å in the perfect sheet. The two sites are 3.29 Å apart, in one plane of atoms.", "Bader_charges_e": ["Br -0.44"], "one_electron_levels_in_the_gap_eV": {"HSE06": ["1.49: empty, 69% on W, 29% on Se", "1.54: empty, 69% on W, 28% on Se"], "r²SCAN+rVV10 with spin–orbit coupling": ["0.79 (×2): empty", "0.98 (×2): empty"]}, "charge_correction_eV": 0.75, "nearest_atoms": ["Br 0.79 -1.37 1.67", "W -0.82 -0.37 -0.11", "W 0.74 2.25 -0.12", "W 0.84 -3.37 0.00", "W -2.34 2.26 -0.13", "W 2.48 -0.50 -0.04", "Se -2.39 -1.36 1.60", "Se 0.79 4.11 1.59", "Se 2.38 1.39 1.60", "Se -2.38 4.12 1.59", "Se -3.97 1.38 1.59", "Se 4.12 -1.45 1.65", "Se 2.49 -4.31 1.67", "Se -0.80 -4.31 1.67", "Se 0.82 -1.47 -1.67", "Se -0.80 1.37 -1.88"]}, {"charge": 0, "method": "HSE06", "net_spin_μB": 1, "structure": "One Br lies 0.16 Å sideways from a site of Se, with 3 W at 2.58 and 2.61 (×2) Å. A site of Se is empty, and around it W–W is 2.95, 3.11 and 3.19 Å, against 3.29 Å in the perfect sheet. The two sites are 3.29 Å apart, in one plane of atoms.", "largest_moments_μB": ["W 0.48", "W 0.42", "W -0.05"], "Bader_charges_e": ["Br -0.47"], "one_electron_levels_in_the_gap_eV": {"HSE06": ["0.74: up, filled, 70% on W, 28% on Se", "1.95: up, empty, 73% on W, 26% on Se", "1.78: down, empty, 67% on W, 30% on Se", "2.00: down, empty, 75% on W, 23% on Se"], "r²SCAN+rVV10 with spin–orbit coupling": ["0.57: filled", "1.06: empty", "1.29: empty"]}, "nearest_atoms": ["Br 0.77 -1.36 1.64", "W -2.30 2.20 -0.11", "W -0.90 -0.40 -0.12", "W 0.85 -3.38 -0.01", "W 2.51 -0.48 -0.06", "W 0.82 2.28 -0.17", "Se -2.35 4.09 1.58", "Se -3.95 1.34 1.60", "Se 0.83 4.11 1.57", "Se 2.41 1.40 1.59", "Se -2.42 -1.39 1.62", "Se 4.13 -1.45 1.64", "Se 2.50 -4.31 1.67", "Se -0.79 -4.31 1.66", "Se 0.83 -1.46 -1.66", "Se -0.76 1.35 -1.88"]}, {"charge": -1, "method": "HSE06", "net_spin_μB": 0, "structure": "One Br lies 0.20 Å sideways from a site of Se, with 3 W at 2.63 and 2.66 (×2) Å. A site of Se is empty, and around it W–W is 2.81, 3.10 and 3.27 Å, against 3.29 Å in the perfect sheet. The two sites are 3.29 Å apart, in one plane of atoms. Of the host's atoms, these have drawn together: W–W from 3.29 to 2.81 Å.", "Bader_charges_e": ["Br -0.49"], "one_electron_levels_in_the_gap_eV": {"HSE06": ["1.01: filled, 69% on W, 29% on Se"], "r²SCAN+rVV10 with spin–orbit coupling": ["0.78 (×2): filled"]}, "charge_correction_eV": 0.74, "nearest_atoms": ["Br 0.77 -1.34 1.65", "W -0.99 -0.31 -0.06", "W 0.86 -3.38 0.01", "W -2.36 2.13 -0.13", "W 0.90 2.14 -0.22", "W 2.57 -0.47 -0.09", "Se 0.84 4.01 1.51", "Se -2.36 4.04 1.56", "Se 2.46 1.37 1.61", "Se -2.44 -1.39 1.66", "Se -3.98 1.31 1.61", "Se 2.51 -4.31 1.68", "Se -0.78 -4.31 1.68", "Se 0.79 -1.43 -1.60", "Se 4.14 -1.47 1.63", "Se -0.76 1.36 -1.90"], "next_states_found": [{"higher_by_eV": {"HSE06": 0.18}, "net_spin_μB": 2, "structure": "One Br lies 0.06 Å outwards and 0.12 Å sideways from a site of Se, with 3 W at 2.59 (×2) and 2.61 Å. A site of Se is empty, and around it W–W is 3.13, 3.15 and 3.19 Å, against 3.29 Å in the perfect sheet. The two sites are 3.29 Å apart, in one plane of atoms."}]}], "lowest_neutral_shapes_of_the_search": [{"method": "r²SCAN+rVV10, roughly, in the small cell", "above_the_lowest_eV": 0.0, "net_spin_μB": 1, "structure": "One Br lies 0.16 Å sideways from a site of Se, with 3 W at 2.61 and 2.64 (×2) Å. A site of Se is empty, and around it W–W is 2.91, 3.15 and 3.17 Å, against 3.30 Å in the perfect sheet. The two sites are 3.30 Å apart, in one plane of atoms. Of the host's atoms, these have drawn together: W–W from 3.30 to 2.91 Å."}, {"method": "r²SCAN+rVV10, roughly, in the small cell", "above_the_lowest_eV": 2.36, "net_spin_μB": 1, "structure": "One W lies 1.26 Å sideways from a site of W, with 6 Se at 2.49 (×2), 2.51, 2.63 and 2.81 (×2) Å, 4 W at 2.56, 2.60, 3.67 and 3.78 Å and 1 Br at 2.60 Å. One Se lies 1.37 Å sideways from a site of W, with 3 W at 2.38 (×2) and 2.63 Å. One Br lies 0.12 Å outwards and 0.18 Å sideways from a site of Se, with 3 W at 2.60, 2.63 and 2.69 Å. A site of Se is empty, and around it W–W is 3.76 Å, against 3.30 Å in the perfect sheet. A site of Se is empty, and around it W–W is 3.76 Å, against 3.30 Å in the perfect sheet."}], "run_times": ["r²SCAN+rVV10 single point in our DFT code (48 atoms): 18 s on 4 vCPUs (AMD EPYC).", "r²SCAN+rVV10 rough relaxations of the search, up to eight in turn, in our DFT code, 16 runs (47 atoms): 46 to 2,493 s each on 4 vCPUs (AMD EPYC 9755).", "relaxations with a learned potential, and not DFT (47 atoms): 2 s on one shared H100.", "r²SCAN+rVV10 single point in our DFT code, 5 runs (107 to 108 atoms): 36 to 189 s each on 16 vCPUs (AMD EPYC, AMD EPYC 9755, Intel Xeon 6975P-C).", "r²SCAN+rVV10 relaxation in our DFT code, 9 runs (107 atoms): 111 to 826 s each on 16 vCPUs (AMD EPYC 9755).", "HSE06 single point in our DFT code (108 atoms): 14 s on one H200.", "HSE06 relaxation in our DFT code, 5 runs (107 atoms): 14 to 38 s each on one H100.", "HSE06 search for a lower electronic state in our DFT code, 3 runs (107 atoms): 44 to 106 s each on one H100.", "r²SCAN+rVV10 search for a lower electronic state in our DFT code, 3 runs (107 atoms): 539 to 776 s each on 16 vCPUs (AMD EPYC 9755).", "screened hybrid single point in our DFT code (108 atoms): 24 s on one H100.", "screened hybrid single point with a search for a lower electronic state in our DFT code, 3 runs (107 atoms): 40 to 129 s each on one H100.", "rev-vdW-DF2 single point in our DFT code (108 atoms): 27 s on 16 vCPUs (AMD EPYC).", "rev-vdW-DF2 relaxation with a search for a lower electronic state in our DFT code, 3 runs (107 atoms): 113 to 306 s each on 16 vCPUs (AMD EPYC 9755, Intel Xeon 6975P-C).", "r²SCAN+rVV10 spin–orbit single point in our DFT code (108 atoms): 14 s on one H100.", "r²SCAN+rVV10 spin–orbit single point with a search for a lower electronic state in our DFT code, 3 runs (107 atoms): 21 to 45 s each on one H100."]}